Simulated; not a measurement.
{"formula": "CuCdAlTe3", "space_group": "Cm", "property": "Seebeck coefficient against doping and temperature", "of": {"carriers": "holes"}, "method": {"name": "Boltzmann equation at a constant relaxation time, on r²SCAN's bands with spin–orbit coupling and without rVV10", "program": "The DFT code and BoltzTraP2 26.3.1", "known_error": "In our tests on 18 doped crystals with gaps under 1 eV in r²SCAN, it missed 76 measured coefficients by 24 μV/K in the median, and nine in ten by under 100."}, "notes": ["BoltzTraP2 interpolated the bands from 470 k-points that symmetry leaves distinct, and misses further points near the edges by about 1 meV.", "Each mass is that of one parabolic band with as many holes and the same conductivity or Seebeck coefficient. Those are of the holes alone, and count the undoped crystal's own among them.", "While one sign of carrier conducts, the coefficient depends on how the relaxation time changes with energy, and not on its length. The second set of values has scattering in proportion to the density of states, which in doped crystals missed measurements by more, nearly always falling short, and sometimes had the wrong sign.", "Doping only moves the Fermi level in the static crystal's bands, which is crude at 10²¹ per cm³. Phonon drag and polarons are left out, and whether the crystal can be so doped or so heated isn't calculated.", "The remaining notes are on the crystal's structure and ground state.", "r²SCAN+rVV10 puts Cu's and Ag's filled d levels too high, so such a compound's gap is typically 0.6 to 1.1 eV too narrow, and can close."], "caution": "Some of these results are doubtful; see the notes after them.", "values": {"net_doping_per_cm3": [1e+18, 1e+19, 1e+20, 1e+21], "seebeck_coefficient_microvolt_per_K": {"300 K": [426, 241, 110, 29], "600 K": [557, 362, 188, 59], "900 K": [581, 428, 240, 88]}, "seebeck_coefficient_with_scattering_by_density_of_states_microvolt_per_K": {"300 K": [328, 148, 38, 8], "600 K": [454, 261, 103, 19], "900 K": [305, 331, 156, 34]}, "seebeck_coefficient_by_axis_microvolt_per_K": {"best conducting": {"300 K": [427, 242, 110, 25], "600 K": [555, 360, 184, 52], "900 K": [584, 422, 234, 80]}, "second": {"300 K": [430, 245, 113, 31], "600 K": [563, 368, 193, 60], "900 K": [584, 433, 245, 87]}, "third": {"300 K": [394, 211, 88, 59], "600 K": [562, 370, 222, 111], "900 K": [523, 486, 310, 154]}}, "conductivity_over_relaxation_time_1e18_per_ohm_m_s": {"300 K": [0.071, 0.67, 5.3, 35], "600 K": [0.054, 0.53, 4.8, 33], "900 K": [0.047, 0.45, 4.2, 31]}, "conductivity_over_relaxation_time_by_axis_1e18_per_ohm_m_s": {"best conducting": {"300 K": [0.16, 1.5, 12, 71], "600 K": [0.12, 1.2, 11, 68], "900 K": [0.1, 0.97, 9.1, 63]}, "second": {"300 K": [0.045, 0.43, 3.5, 25], "600 K": [0.035, 0.35, 3.2, 24], "900 K": [0.032, 0.3, 2.9, 22]}, "third": {"300 K": [0.01, 0.09, 0.53, 7.7], "600 K": [0.0064, 0.062, 0.54, 7.9], "900 K": [0.0071, 0.062, 0.61, 8.2]}}, "undoped_seebeck_coefficient_microvolt_per_K": {"600 K": -382, "900 K": -258}, "undoped_seebeck_coefficient_with_scattering_by_density_of_states_microvolt_per_K": {"600 K": -738, "900 K": -481}, "undoped_seebeck_coefficient_by_axis_microvolt_per_K": {"best conducting": {"600 K": -203, "900 K": -205}, "second": {"600 K": -489, "900 K": -268}, "third": {"600 K": -753, "900 K": -474}}, "undoped_conductivity_over_relaxation_time_1e18_per_ohm_m_s": {"600 K": 0.00041, "900 K": 0.017}, "undoped_conductivity_over_relaxation_time_by_axis_1e18_per_ohm_m_s": {"best conducting": {"600 K": 0.00067, "900 K": 0.031}, "second": {"600 K": 0.00034, "900 K": 0.012}, "third": {"600 K": 0.00022, "900 K": 0.007}}, "undoped_carriers_of_each_sign_per_cm3": {"600 K": 2100000000000000.0, "900 K": 1.1e+17}, "fermi_level_below_the_valence_band_top_eV": {"300 K": [-0.06, 0.01, 0.1, 0.34], "600 K": [-0.19, -0.07, 0.07, 0.33], "900 K": [-0.35, -0.18, 0.02, 0.31]}, "conductivity_mass_in_electron_masses": {"300 K": [0.4, 0.42, 0.53, 0.81], "600 K": [0.52, 0.53, 0.59, 0.85], "900 K": [0.63, 0.63, 0.67, 0.9]}, "seebeck_mass_in_electron_masses": {"300 K": [0.59, 0.63, 0.87, 0.97], "600 K": [0.82, 0.83, 0.93, 1.0], "900 K": [0.93, 0.93, 0.97, 1.0]}, "highest_power_factor_over_relaxation_time_1e10_W_per_m_K2_s": {"300 K": 6.6, "600 K": 18, "900 K": 30}, "doping_at_that_power_factor_per_cm3": {"300 K": 2e+20, "600 K": 2e+20, "900 K": 3e+20}, "seebeck_coefficient_at_that_power_factor_microvolt_per_K": {"300 K": 92, "600 K": 137, "900 K": 152}, "with_a_coefficient_of_at_least_100_microvolt_per_K": {"highest_power_factor_over_relaxation_time_1e10_W_per_m_K2_s": {"300 K": 6.6}, "doping_at_that_power_factor_per_cm3": {"300 K": 1e+20}, "seebeck_coefficient_at_that_power_factor_microvolt_per_K": {"300 K": 101}}, "gap_of_these_bands_eV": 0.92}, "structure": {"cell": {"a": 14.451, "b": 4.342, "c": 6.21, "beta": 115.33}, "sites": [["Cu", "2a", 0, 0, 0], ["Cd", "2a", 0.3326, 0, 0.3168], ["Al", "2a", 0.6598, 0, 0.6341], ["Te", "2a", 0.1513, 0, 0.8802], ["Te", "2a", 0.5046, 0, 0.2199], ["Te", "2a", 0.8347, 0, 0.606]], "relaxed_in": "r²SCAN+rVV10", "starting_structure": "a calculated one, made by putting other elements into a structure from the Materials Project or the Crystallography Open Database and relaxing it with the learned potential PET-OMat"}, "ground_state": {"method": "r²SCAN+rVV10", "program": "dft", "energy_above_hull_meV_per_atom": 16, "magnetic_order": "none"}, "notes_on_the_results": {"notes": ["The undoped crystal's own electrons and holes change the coefficient by 10 μV/K or more up to 10¹⁸ per cm³ at 900 K, and the second set's often at heavier doping and lower temperature too. Those values hang on the gap, and on giving electrons and holes the same relaxation time. r²SCAN usually makes a gap too narrow. HSE06 gives these bands a gap of 1.36 eV.", "The bands have a gap of 0.92 eV, against a gap of 1.01 eV without spin–orbit coupling.", "Within 0.3 eV of their top, the valence bands have maxima at Γ (one valley) and at Γ (one valley, 0.20 eV lower).", "The undoped values hang on the gap, and the coefficient above all on the assumption that electrons and holes have the same relaxation time. At 600 K they hold only for a perfect crystal, since a real one's defects can outnumber so few carriers. At 300 K the gap is too wide for the sums to give them.", "The values without an axis are for grains of all orientations side by side. In so low a symmetry the axes are the conductivity's principal ones, which are found anew at each doping and temperature. It can conduct under 5% as well along the third as it does at best, so the coefficient there is of little use, and a few carriers of the other sign can set it.", "The highest power factor is sought among the dopings of 10¹⁷ to 10²¹ per cm³ that give the coefficient the carriers' own sign, and leave the Fermi level within 0.5 eV of the gap. At 300 K its coefficient is under 100 μV/K in size, so the carriers' own conduction of heat would leave a poor thermoelectric."]}, "run_times": {"this_property": ["r²SCAN single point, 2 runs (6 atoms): 11 s (48 k-points) and 22 s (243 k-points) on 4 vCPUs (AMD EPYC).", "r²SCAN single point with band energies, 2 runs (6 atoms, 48 k-points): 10 s (bands at 5 k-points) and 23 s (bands at 110 k-points) on 4 vCPUs (AMD EPYC).", "r²SCAN+SOC single point with band energies, 4 runs (6 atoms, 48 k-points): from 15 s (bands at 33 k-points) to 59 s (bands at 234 k-points) on 16 vCPUs (AMD EPYC), summing to 2.1 min.", "BoltzTraP2, band interpolation and Boltzmann transport (6 atoms, 10 bands, 470 irreducible k-points): 28 s on 4 vCPUs (AMD EPYC).", "BoltzTraP2, band interpolation and search for valleys (6 atoms, 10 bands, 470 irreducible k-points): 23 s on 4 vCPUs (AMD EPYC).", "Together these used 42 vCPU-minutes."]}}